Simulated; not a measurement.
{"formula": "Sr2ZnBiAs", "space_group": "P2_1/m", "property": "effective masses", "method": {"name": "r²SCAN+rVV10 without spin–orbit coupling or phonons, as the bare bands' conductivity masses, averaged over each edge's carriers at 300 K", "program": "The DFT code and BoltzTraP2 26.3.1", "known_error": "Without spin–orbit coupling, masses in compounds of Tl, Pb, Bi, Po or At can be far off, and in our tests on two lead chalcogenides were about four times the measured ones or more."}, "notes": ["A carrier's mass is the harmonic mean over directions.", "The distance to the next band is the least at one k-point, among the states within 0.1 eV of the edge.", "Spin–orbit coupling on its heavy atoms can change the masses markedly.", "Coordinates of k are in the reciprocal axes of the conventional cell.", "The remaining notes are on the crystal's structure and ground state.", "Without spin–orbit coupling, the gap in r²SCAN+rVV10 of a compound of Pb, Bi or Po can be far wider than the real one, as it is in PbTe and Bi₂Te₃.", "With spin–orbit coupling a gap in r²SCAN+rVV10 is usually too narrow, so it needn't be nearer the real one than the gap without."], "caution": "Some of these results are doubtful; see the notes after them.", "values": {"electron_mass_mₑ": 0.48, "electron_masses_by_direction_mₑ": {"along b": 0.32, "at 6° from the normal to the bc plane": 0.47, "at 6° from c": 0.95}, "electron_density_of_states_mass_mₑ": 0.77, "effective_density_of_conduction_states_at_300_K_per_cm3": 1.7e+19, "conduction_bottom_at": "Γ", "distance_to_the_next_conduction_band_eV": 0.0, "hole_mass_mₑ": 0.14, "hole_masses_by_direction_mₑ": {"along b": 0.054, "at 7° from the normal to the ab plane": 0.62, "at 7° from a": 0.78}, "hole_density_of_states_mass_mₑ": 0.27, "effective_density_of_valence_states_at_300_K_per_cm3": 3.5e+18, "valence_top_at": "Γ", "distance_to_the_next_valence_band_eV": 0.54}, "structure": {"cell": {"a": 7.661, "b": 4.526, "c": 9.464, "beta": 106.24}, "sites": [["Sr", "2e", 0.1942, 0.25, 0.3977], ["Sr", "2e", 0.231, 0.25, 0.9727], ["Zn", "2e", 0.5136, 0.25, 0.7357], ["Bi", "2e", 0.6953, 0.25, 0.302], ["As", "2e", 0.8309, 0.25, 0.823]], "relaxed_in": "r²SCAN+rVV10", "starting_structure": "a calculated one from the Alexandria database"}, "ground_state": {"method": "r²SCAN+rVV10", "program": "dft", "energy_above_hull_meV_per_atom": 29, "magnetic_order": "none"}, "notes_on_the_results": {"notes": ["With spin–orbit coupling the conduction bottom is at a point near k = (0.29, 0.48, −0.15), so the electrons' masses may differ from these."]}, "run_times": {"this_property": ["r²SCAN+rVV10 single point with band energies, 6 runs (10 atoms, 72 k-points): from 9 s (bands at 52 k-points) to 22 s (bands at 320 k-points) on 16 vCPUs (AMD EPYC), summing to 1.7 min.", "BoltzTraP2, band interpolation and Boltzmann transport (10 atoms, 3 bands, 790 irreducible k-points): 27 s on 4 vCPUs (AMD EPYC).", "Together these used 28 vCPU-minutes."]}}